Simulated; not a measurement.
{"formula": "InAlAs2", "space_group": "I-42d", "property": "point defect", "of": {"defect": "Si on Al's site"}, "method": {"name": "r²SCAN+rVV10 supercell at one k-point, searched from several starting structures in PBEsol, corrected for its size, and set against HSE06's band edges", "program": "VASP 6.6.1, with our DFT code for the band edges and the permittivity, and pydefect 0.10.1 for the correction", "known_error": "Twenty donors' levels were 0.15 eV from measured ones on average, but the seven deeper than 0.1 eV were 0.4 off and the worst 1.4; formation energies were 0.5 eV off for Schottky and Frenkel pairs, nearly all in halides, and a like calculation of neutral oxygen vacancies was 0.8 eV off."}, "notes": ["Charges from +1 to −3 were calculated, in a supercell of 48 atoms whose images lie 11.0 Å apart. There, at one mean-value k-point, away from Γ, VASP relaxed 15 defect structures with PBEsol, and then, with r²SCAN+rVV10, the best at each charge that the defect held. A relaxation stops, often at its first step in the second functional, once it is predicted to gain under 4 meV more in the first or 8 meV in the second, and that gain is counted. One that runs out of steps may have up to 50 meV left. The size correction (after Kumagai and Oba) uses a static permittivity of 12.2 to 12.3 by axis.", "Only the nearest neighbours are listed, so longer bonds may be left out.", "The remaining notes are on the crystal's structure and ground state.", "The gap in r²SCAN+rVV10 is typically 20 to 30% too narrow, by our tests."], "caution": "Some of these results are doubtful; see the notes after them.", "structure": {"cell": {"a": 5.871, "c": 11.689}, "sites": [["In", "4a", 0, 0, 0], ["Al", "4b", 0, 0, 0.5], ["As", "8d", 0.2761, 0.25, 0.125]], "relaxed_in": "r²SCAN+rVV10", "starting_structure": "a calculated one from the Alexandria database"}, "values": {"host_band_gap_eV": 1.64, "stable_charges": [1, 0], "transition_levels": [{"charges": "+1/0", "above_valence_band_eV": 1.63, "below_conduction_band_eV": 0.01, "kind": "shallow donor"}], "formation_energy_with_fermi_level_at_valence_band_top_eV": {"+1": -0.59, "0": 1.04, "-1": 3.27}, "formation_energy_with_fermi_level_in_mid_gap_eV": 0.23, "growth_for_these_energies": {"favours_the_defect": "most", "chemical_potentials_from_elements_at_0_K_eV": {"Si": 0.0, "Al": -0.99}, "in_equilibrium_with": ["solid InAs from the Materials Project", "solid SiAs (structure by analogy)"]}}, "ground_state": {"method": "r²SCAN+rVV10", "program": "our DFT code", "energy_above_hull_meV_per_atom": 0, "magnetic_order": "none"}, "notes_on_the_results": {"notes": ["Aligned by the mean electrostatic potential, HSE06's valence-band top lies 0.19 eV below r²SCAN+rVV10's, and its conduction-band bottom 0.11 eV above r²SCAN+rVV10's, whose gap is 1.34 eV with the supercell's settings. Unless it is said below, a deep level stays put while those edges move, so its depth changes by that edge's shift.", "The level (+1/0) is shallow: no deeper state of its electron was found by a search that began in PBEsol, and a hydrogen-like model with a calculated band mass of 0.1 free-electron masses binds it by under 0.01 eV. No negative state was found to be stable in the gap (though the crossing (+1/−1) lies only 0.29 eV inside the conduction band).", "At a charge of +1, it has 4 As at 2.39 Å, where Al had 4 As at 2.45 Å.", "At a charge of −1 it or the atoms near it can rearrange, but the best such structure that was found misses being stable by 0.59 eV where it comes nearest: it has 3 As at 2.40 to 2.43 Å, where Al had 4 As at 2.45 Å (of which 1 As is now 3.66 Å away), and lies 1.5 Å off the site.", "With the Fermi level at the valence-band top, the formation energy is 5.92 eV at a charge of −2 and 8.66 eV at −3. By these runs those charges are never stable, and in a larger cell the defect may not keep them.", "With the Fermi level less than 0.59 eV above the valence-band top its energy is below zero, so it would form until it had pushed the Fermi level back.", "The remaining notes are on the crystal's structure and ground state.", "An estimate puts this formula's other structure higher. It rests on a stored DFT result in our DFT code's r²SCAN, shifted by a fit to the scale of our DFT code's r²SCAN+rVV10. Only the shift depends on a structure that a learned potential relaxed."]}, "run_times": {"this_property": ["Our DFT code, r²SCAN single point, 2 runs (8 atoms): 7 s (75 k-points) and 9 s (200 k-points) on 4 vCPUs (AMD EPYC).", "Our DFT code, r²SCAN single point with band energies, 3 runs (8 atoms): from 5 s (5×5×5 k-mesh, bands at 4 k-points) to 12 s (75 k-points, bands at 49 k-points) on 4 vCPUs (AMD EPYC), summing to 26 s.", "Our DFT code, HSE06 single point with band energies (8 atoms, 75 k-points, bands at 3 k-points): 39 s on 16 vCPUs (AMD EPYC).", "Our DFT code, r²SCAN DFPT Γ-point phonons, permittivity and Born charges with their ground state (8 atoms, 147 k-points, 8×8×8 k-mesh for the density and further k-points of its own for the field's response): 49 s on 16 vCPUs (AMD EPYC).", "pydefect, finite-size charge corrections, 18 runs: 2 to 3 s each on 4 vCPUs, summing to 40 s.", "Its runs, timed or not, include those on the perfect crystal, and any on an element, but not those behind its hull of competing phases."]}}